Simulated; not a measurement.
{"formula": "Ca4MgPd3", "space_group": "I4/mcm", "property": "electric field gradients and quadrupole couplings", "method": {"name": "r²SCAN", "program": "our DFT code", "known_error": "In our tests on 74 crystals, 83 quadrupole couplings of various elements lay typically 10% from the measured ones, and within 25% four times in five, though small ones can be far off."}, "notes": ["The gradients are for atoms at rest. Vzz is the tensor's principal value of largest size. A coupling is the size of eQVzz/h, for the isotope's tabulated quadrupole moment Q (Stone, IAEA, INDC(NDS)-0833, 2021). A site's number counts its element's sites in the structure's order."], "caution": "Some of these results are doubtful; see the notes after them.", "values": {"sites": {"Ca": {"Vzz_1e21_V_per_m2": -1.19, "asymmetry": 0.29, "isotope": "43Ca", "quadrupole_coupling_size_MHz": 1.17, "highest_NQR_line_MHz": 0.248}, "Mg": {"Vzz_1e21_V_per_m2": 0.34, "asymmetry": 0.0, "Vzz_axis": "along c (towards a neighbouring Mg)", "isotope": "25Mg", "quadrupole_coupling_size_MHz": 1.62, "highest_NQR_line_MHz": 0.486}, "Pd1": {"Vzz_1e21_V_per_m2": -17.0, "asymmetry": 0.0, "isotope": "105Pd", "quadrupole_coupling_size_MHz": 271, "highest_NQR_line_MHz": 81.2}, "Pd2": {"Vzz_1e21_V_per_m2": 5.82, "asymmetry": 0.65, "isotope": "105Pd", "quadrupole_coupling_size_MHz": 92.9, "highest_NQR_line_MHz": 26.1}}}, "structure": {"cell": {"a": 11.336, "c": 5.82}, "sites": [["Ca", "16k", 0.0826, 0.2176, 0], ["Mg", "4b", 0, 0.5, 0.25], ["Pd", "4a", 0, 0, 0.25], ["Pd", "8h", 0.1486, 0.6486, 0]], "relaxed_in": "r²SCAN", "starting_structure": "a calculated one from the Alexandria database"}, "ground_state": {"method": "r²SCAN", "program": "our DFT code", "energy_above_hull_meV_per_atom": 31, "magnetic_order": "none"}, "notes_on_the_results": {"notes": ["At Mg, a coarser mesh of k-points changes the gradient by 10%.", "The gradient at Pd1 and Pd2 is what is left of large parts that cancel. In our repeats of gradients over 0.3 × 10²¹ V/m² that passed our other checks, our DFT code's and VASP's sizes differed by over a quarter at 3 of 36 sites of Pd and 12 of 55 of Pt.", "At Ca, Pd1 and Pd2, a coarser mesh of k-points may change the gradient by up to a quarter, or by 0.04 × 10²¹ V/m² where it is small."]}, "run_times": {"this_property": ["Our DFT code, r²SCAN single point with electric field gradients, 2 runs (16 atoms): 10 s (320 k-points) and 18 s (648 k-points) on 16 vCPUs (AMD EPYC)."]}}